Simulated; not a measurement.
{"formula": "BaHfSe3", "space_group": "P-1", "property": "electronic permittivity and Born charges", "method": {"name": "HSE06 perturbation theory, with the ions held, on the structure from r²SCAN+rVV10", "program": "dft", "known_error": "In our tests of HSE06 on 19 crystals without moments, the electronic permittivity was typically 2% from the measured one, and at worst 35% too low."}, "notes": ["The structure's stability wasn't tested in HSE06.", "The remaining notes are on the crystal's structure and ground state.", "The ground state's two gaps alone don't show whether spin–orbit coupling has inverted the bands.", "With spin–orbit coupling a gap in r²SCAN+rVV10 is usually too narrow, unless the bands are inverted, so it needn't be nearer the real one than the gap without."], "caution": "Some of these results are doubtful; see the notes after them.", "structure": {"cell": {"a": 6.475, "b": 7.171, "c": 7.162, "alpha": 60.03, "beta": 80.44, "gamma": 89.01}, "sites": [["Ba", "2i", 0.2334, 0.6599, 0.6715], ["Hf", "1a", 0, 0, 0], ["Hf", "1d", 0.5, 0, 0], ["Se", "2i", 0.2118, 0.148, 0.1935], ["Se", "2i", 0.2265, 0.6579, 0.1565], ["Se", "2i", 0.3099, 0.188, 0.6546]], "relaxed_in": "r²SCAN+rVV10", "starting_structure": "a calculated one from the Alexandria database"}, "values": {"electronic_permittivity": null, "refractive_index": null, "principal_refractive_indices": null, "birefringence": null, "reflectance_below_the_gap": null, "electronic_polarisability_Å3_per_formula_unit": null, "electronic_permittivity_tensor": null, "born_charges_e": null}, "ground_state": {"method": "r²SCAN+rVV10", "program": "dft", "energy_above_hull_meV_per_atom": 43, "magnetic_order": "none"}, "notes_on_the_results": {"notes": ["The numbers that follow are only as calculated, and are too unsure to count as results. The response to a field didn't converge with the k-points of our usual mesh, and no finer one was run.", "Electronic permittivity ε∞, with the ions held: principal values of 6.40, 6.71 and 9.89, with a mean of 7.67. Well below the gap and above the vibrations, the mean gives a refractive index of 2.769, and the birefringence is 0.615.", "Born charges in e, as means over directions: Ba +3.12 (principal values +2.59, +3.31 and +3.47), Hf1 +5.67 (principal values +3.81, +3.99 and +9.21), Hf2 +5.78 (principal values +3.63, +4.16 and +9.54), Se1 −2.97 (principal values −4.32, −3.02 and −1.57), Se2 −2.96 (principal values −4.19, −3.10 and −1.58), Se3 −2.92 (principal values −4.44, −2.83 and −1.49).", "Where the gap without exact exchange is narrow or closed, as it is here, HSE06's electronic permittivity can be far off.", "Spin–orbit coupling more than halves the gap in r²SCAN+rVV10, so these values, which leave it out, may be far off.", "The remaining notes are on the crystal's structure and ground state.", "The crystal lies 43 meV per atom above another structure of this formula, one from our own calculations in space group Pnma.", "In r²SCAN+rVV10, a gap as narrow as this crystal's is often half the real one, or less."]}, "run_times": {"this_property": ["HSE06 single point (10 atoms, 36 k-points): 29 s on 16 vCPUs (AMD EPYC).", "HSE06 DFPT permittivity and Born charges with their ground state (10 atoms, 36 k-points): 19 min on 32 vCPUs (AMD EPYC).", "Together these used 10 vCPU-hours."]}}